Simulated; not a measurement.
{"material": "amorphous SiO₂/largely crystalline HfO₂ with an oxide layer of U", "family": "dipole layers between amorphous silica and largely crystalline hafnia", "design": {"dopant": "U", "codopant": null, "share": 50}, "added_cations_1e14_per_cm2": {"U": 7.26}, "method": "Learned potentials made this structure. NEP89 quenched the two films, and PET-MAD relaxed them, and then, with every mass set to 25 u, melted the middle of the stack at 5000 K, held it at 3200 K for 4.5 ps, cooled it to 1400 K in 9 ps and then to 100 K, and relaxed it. r²SCAN at 500 eV (PAW, Γ point, dipole correction) then relaxed it for up to 12 steps, towards 0.12 eV/Å. Atoms tagged 0 stayed where the potentials put them, and those tagged 2 moved as one body. The undoped stacks' and crystalline oxides' values were calculated beforehand in the DFT code, with the same PAW files. A threshold shift is the vacuum step of a blank, which is the same stack with a layer of HfO₂, less this stack's.", "check_against_measurements": "This method missed its check: for six elements, differences between mean shifts were 0.32 V off, where 0.25 was allowed and predicting no change gives 0.44. That supports a large change's direction, and not its size. The other quantities are unchecked. No measured shift was compared for U.", "limits": "There is no silicon channel, gate metal or fixed charge, and the layer was put at the interface by hand. The potentials have no explicit long-range electrostatics. PET-MAD's energies favour large dipoles more than r²SCAN's do, so it probably exaggerates differences between layers. The slab's free faces can set its gap. The melt's height is fixed by an assumed volume for each oxide, which the added thickness mostly repeats.", "note": "This is one small glass. Its step scatters from glass to glass by 0.6 to 1.2 V, depending on the layer, so only the mean of many is a prediction. A state's shares are as the DFT code divides it among the atoms, and another division would give other shares.", "zero_of_the_shifts": "The blank only adds HfO₂ to HfO₂, which should shift nothing, yet its vacuum step lies 0.26 ± 0.05 V from that of the stack with no layer, for an unknown cause. So the zero of these shifts is unsure by about that much, and those from the blank were mostly more negative than the measured ones.", "threshold_shift_of_all_cells_V": {"mean": -0.264, "standard_error": 0.067, "cells": 119, "mean_from_the_stack_with_no_layer": -0.005}, "r2SCAN": {"vacuum_step_hafnia_less_silica_eV": -1.653, "slab_gap_eV": 1.766, "highest_filled_state_shares": {"O": 0.96, "Si": 0.0, "Hf": 0.04, "U": 0.0}, "lowest_empty_state_shares": {"O": 0.14, "Si": 0.0, "Hf": 0.01, "U": 0.86}, "threshold_shift_V": 0.598, "largest_force_left_eV_per_angstrom": 0.177, "dopants": {"U": {"effective_coordination_number": 4.57, "oxygen_bond_angstrom": 2.022, "share_of_its_oxygens_on_Si": 0.03, "share_of_its_oxygens_on_Hf": 0.68}}, "Si_O_Si_bridges": 48, "oxygens_on_one_Si": 1, "O_O_bonds": 0}, "structure_from_the_learned_potentials": {"cell_angstrom": [10.5, 10.5, 31.0], "elements": "O Si O O O Si Si Si Si O O Si O O Si O O Si O O O Si O O O O O Si Si Si O O O O O Si O Si O Si O O O Si Si O O O Si Si O O Si O Si O O O O O O Si O O Si O O O O O O Si Hf O O Hf O Hf O Hf O O Hf O Hf O O O O O Hf Hf Hf O O Hf O O O Hf O Hf O Hf O O O O Hf Hf Hf Hf O Hf O O O Hf O O O O O Hf O Hf O O O O Hf O O O O Hf O O O O O Hf O O O O O U O O O O O O U O O U O O O O U O O U O O U U O U O O O O", "tags": "00010110100001111010110111100011010001011100000110011110100001100101011122221121112222111111222122112222111122111222211221212211111221112122221111111111111111111111111111111111", "positions_angstrom": [[9.705, 2.914, 5.441], [5.353, 4.503, 6.851], [2.316, 9.972, 5.965], [6.168, 3.702, 10.742], [0.91, 6.389, 7.781], [9.315, 6.116, 11.847], [5.316, 10.429, 11.826], [0.956, 6.766, 6.182], [1.675, 7.036, 11.783], [6.154, 0.969, 8.047], [7.594, 1.298, 5.879], [10.492, 2.656, 8.591], [0.578, 3.699, 7.495], [7.726, 8.508, 10.694], [4.976, 2.648, 11.034], [1.563, 7.262, 10.176], [2.267, 10.069, 10.288], [9.18, 1.547, 6.217], [5.321, 10.073, 10.23], [6.654, 5.392, 6.472], [1.15, 3.594, 11.801], [2.354, 9.907, 11.907], [1.204, 1.643, 8.969], [1.111, 0.267, 12.498], [8.165, 6.976, 12.635], [5.647, 1.524, 11.986], [9.201, 4.53, 12.158], [7.882, 5.614, 7.478], [3.874, 9.891, 6.502], [2.011, 6.292, 8.967], [0.22, 6.684, 12.376], [6.422, 6.281, 10.112], [5.508, 2.968, 6.334], [2.646, 5.778, 12.074], [10.183, 0.298, 5.868], [0.75, 9.684, 6.431], [4.953, 0.424, 5.799], [7.768, 7.186, 9.786], [9.308, 1.839, 7.816], [2.453, 4.383, 11.262], [10.197, 0.021, 10.307], [3.72, 3.466, 11.621], [0.666, 5.363, 5.359], [6.073, 1.426, 6.481], [3.725, 6.947, 6.664], [9.153, 5.271, 6.633], [5.13, 4.514, 8.472], [2.252, 4.825, 9.684], [10.078, 3.316, 11.521], [10.303, 4.247, 6.174], [4.221, 5.457, 6.207], [9.894, 3.328, 9.914], [1.023, 0.08, 9.378], [9.053, 9.798, 12.488], [6.322, 4.758, 9.556], [3.804, 10.355, 8.066], [9.613, 1.897, 12.127], [2.442, 7.147, 5.728], [4.506, 8.368, 6.427], [0.769, 9.697, 8.064], [0.193, 8.203, 5.965], [7.813, 8.712, 12.42], [6.339, 9.458, 12.573], [7.91, 7.113, 8.128], [4.909, 0.551, 9.016], [2.211, 8.385, 12.426], [7.689, 4.542, 8.699], [4.393, 1.927, 9.698], [3.37, 6.848, 8.261], [3.804, 10.35, 12.432], [9.114, 6.38, 10.275], [10.084, 0.359, 11.893], [0.894, 6.521, 25.203], [0.885, 2.519, 23.635], [0.893, 5.044, 23.819], [4.392, 1.267, 25.215], [8.006, 0.697, 17.556], [7.351, 2.68, 17.817], [2.643, 5.371, 25.635], [4.235, 1.462, 21.751], [0.92, 7.908, 20.057], [5.365, 4.86, 19.262], [6.141, 3.93, 24.109], [6.143, 0.119, 25.641], [0.89, 1.264, 25.214], [7.889, 10.298, 23.82], [10.345, 0.929, 21.487], [4.641, 10.327, 20.673], [6.214, 3.969, 16.868], [6.367, 9.344, 18.822], [7.829, 3.426, 21.235], [4.126, 4.64, 20.863], [7.892, 6.52, 25.205], [4.388, 7.768, 23.627], [0.892, 10.299, 23.813], [4.435, 4.691, 17.505], [2.64, 2.561, 25.589], [7.887, 2.521, 23.629], [3.488, 6.502, 17.246], [2.81, 1.766, 18.522], [6.144, 7.81, 25.583], [7.891, 1.269, 25.213], [4.392, 10.295, 23.826], [2.642, 3.929, 24.113], [3.397, 6.516, 20.929], [6.043, 6.91, 17.602], [2.665, 8.996, 21.971], [8.588, 5.751, 17.525], [6.141, 9.182, 24.111], [9.641, 9.185, 24.099], [10.112, 1.137, 18.583], [7.102, 5.928, 19.117], [8.66, 4.53, 15.252], [4.392, 6.515, 25.21], [2.635, 7.813, 25.58], [9.634, 2.565, 25.591], [7.887, 7.77, 23.62], [2.379, 6.666, 18.998], [9.714, 3.626, 21.944], [9.643, 5.376, 25.633], [4.391, 5.044, 23.82], [5.934, 1.598, 18.771], [9.642, 7.816, 25.57], [4.492, 8.27, 21.205], [4.388, 2.517, 23.63], [2.64, 9.181, 24.105], [6.068, 7.061, 20.57], [1.019, 2.552, 19.455], [8.474, 7.58, 19.51], [6.367, 9.022, 21.974], [0.969, 2.648, 21.486], [9.643, 0.121, 25.631], [6.142, 5.369, 25.633], [2.597, 3.844, 22.005], [7.896, 8.612, 14.24], [7.867, 7.542, 21.569], [2.637, 0.119, 25.634], [5.847, 9.36, 16.071], [7.891, 5.048, 23.818], [0.894, 7.77, 23.616], [6.138, 2.562, 25.584], [9.64, 3.932, 24.114], [5.911, 3.996, 21.912], [3.906, 2.547, 20.159], [9.408, 2.832, 17.516], [10.183, 10.036, 17.26], [0.516, 5.994, 18.338], [7.969, 6.5, 15.082], [8.443, 1.762, 19.878], [2.916, 4.765, 19.132], [6.484, 1.517, 21.491], [9.595, 9.824, 19.59], [9.516, 8.81, 21.987], [1.518, 0.094, 19.426], [6.792, 0.244, 20.015], [1.137, 4.152, 15.968], [3.06, 8.813, 15.626], [10.055, 8.104, 18.347], [0.324, 9.955, 14.934], [1.262, 1.413, 17.096], [8.339, 8.39, 16.762], [9.814, 6.733, 15.41], [1.769, 10.15, 16.131], [2.328, 1.091, 21.86], [3.837, 8.255, 19.132], [8.306, 10.054, 15.779], [6.224, 6.297, 14.779], [7.709, 3.989, 19.309], [4.75, 8.513, 17.314], [0.822, 9.745, 21.146], [8.048, 5.61, 21.134], [10.144, 4.754, 16.756], [3.4, 0.002, 17.473], [1.319, 8.22, 17.543], [3.56, 2.97, 17.215], [8.11, 1.086, 14.873]]}, "structure_after_r2SCAN": {"cell_angstrom": [10.5, 10.5, 31.0], "elements": "O Si O O O Si Si Si Si O O Si O O Si O O Si O O O Si O O O O O Si Si Si O O O O O Si O Si O Si O O O Si Si O O O Si Si O O Si O Si O O O O O O Si O O Si O O O O O O Si Hf O O Hf O Hf O Hf O O Hf O Hf O O O O O Hf Hf Hf O O Hf O O O Hf O Hf O Hf O O O O Hf Hf Hf Hf O Hf O O O Hf O O O O O Hf O Hf O O O O Hf O O O O Hf O O O O O Hf O O O O O U O O O O O O U O O U O O O O U O O U O O U U O U O O O O", "tags": "00010110100001111010110111100011010001011100000110011110100001100101011122221121112222111111222122112222111122111222211221212211111221112122221111111111111111111111111111111111", "positions_angstrom": [[9.705, 2.914, 5.441], [5.353, 4.503, 6.851], [2.316, 9.972, 5.965], [6.166, 3.693, 10.742], [0.91, 6.389, 7.781], [9.277, 6.146, 11.903], [5.246, 10.444, 11.823], [0.956, 6.766, 6.182], [1.64, 7.034, 11.792], [6.154, 0.969, 8.047], [7.594, 1.298, 5.879], [10.492, 2.656, 8.591], [0.578, 3.699, 7.495], [7.675, 8.502, 10.709], [4.961, 2.655, 11.031], [1.536, 7.246, 10.185], [2.216, 10.07, 10.316], [9.18, 1.547, 6.217], [5.288, 10.07, 10.237], [6.654, 5.392, 6.472], [1.132, 3.582, 11.801], [2.297, 9.9, 11.931], [1.204, 1.643, 8.969], [1.029, 0.213, 12.546], [8.122, 7.023, 12.713], [5.611, 1.526, 11.995], [9.192, 4.549, 12.182], [7.882, 5.614, 7.478], [3.874, 9.891, 6.502], [2.011, 6.292, 8.967], [0.182, 6.729, 12.411], [6.41, 6.27, 10.114], [5.508, 2.968, 6.334], [2.596, 5.768, 12.097], [10.183, 0.298, 5.868], [0.75, 9.684, 6.431], [4.953, 0.424, 5.799], [7.744, 7.186, 9.784], [9.308, 1.839, 7.816], [2.432, 4.381, 11.264], [10.16, 0.032, 10.316], [3.71, 3.479, 11.618], [0.666, 5.363, 5.359], [6.073, 1.426, 6.481], [3.725, 6.947, 6.664], [9.153, 5.271, 6.633], [5.13, 4.514, 8.472], [2.244, 4.825, 9.688], [10.056, 3.328, 11.524], [10.303, 4.247, 6.174], [4.221, 5.457, 6.207], [9.883, 3.328, 9.916], [0.992, 0.083, 9.383], [8.957, 9.827, 12.512], [6.319, 4.747, 9.553], [3.804, 10.355, 8.066], [9.587, 1.908, 12.142], [2.442, 7.147, 5.728], [4.506, 8.368, 6.427], [0.769, 9.697, 8.064], [0.193, 8.203, 5.965], [7.732, 8.741, 12.41], [6.245, 9.442, 12.565], [7.91, 7.113, 8.128], [4.909, 0.551, 9.016], [2.207, 8.372, 12.437], [7.689, 4.542, 8.699], [4.386, 1.925, 9.699], [3.37, 6.848, 8.261], [3.74, 10.386, 12.436], [9.075, 6.397, 10.33], [10.023, 0.357, 11.903], [0.097, 6.427, 25.386], [0.089, 2.425, 23.818], [0.097, 4.95, 24.003], [3.595, 1.173, 25.399], [7.259, 0.639, 17.772], [6.565, 2.649, 17.935], [1.847, 5.276, 25.819], [3.496, 1.428, 21.924], [0.176, 7.916, 20.232], [4.574, 4.865, 19.411], [5.345, 3.836, 24.292], [5.347, 0.025, 25.825], [0.094, 1.17, 25.398], [7.093, 10.203, 24.004], [9.549, 0.836, 21.664], [3.896, 10.312, 20.83], [5.402, 3.917, 17.008], [5.596, 9.296, 19.016], [7.024, 3.364, 21.416], [3.346, 4.6, 21.026], [7.096, 6.426, 25.389], [3.592, 7.674, 23.811], [0.095, 10.205, 23.997], [3.634, 4.589, 17.674], [1.844, 2.467, 25.773], [7.09, 2.426, 23.813], [2.788, 6.46, 17.407], [1.986, 1.761, 18.782], [5.348, 7.716, 25.766], [7.094, 1.174, 25.397], [3.596, 10.201, 24.01], [1.845, 3.834, 24.297], [2.631, 6.485, 21.102], [5.388, 6.885, 17.721], [1.901, 8.953, 22.133], [7.84, 5.593, 17.602], [5.345, 9.088, 24.294], [8.844, 9.091, 24.283], [9.332, 1.095, 18.698], [6.376, 5.852, 19.263], [8.164, 4.56, 15.252], [3.596, 6.421, 25.394], [1.839, 7.719, 25.764], [8.838, 2.47, 25.775], [7.091, 7.676, 23.804], [1.656, 6.688, 19.184], [8.91, 3.548, 22.129], [8.846, 5.281, 25.817], [3.594, 4.95, 24.004], [5.186, 1.543, 18.91], [8.846, 7.721, 25.754], [3.753, 8.233, 21.274], [3.592, 2.422, 23.814], [1.844, 9.087, 24.289], [5.333, 7.018, 20.678], [0.2, 2.53, 19.671], [7.799, 7.41, 19.69], [5.601, 8.949, 22.133], [0.171, 2.619, 21.687], [8.846, 0.026, 25.814], [5.346, 5.274, 25.817], [1.796, 3.792, 22.174], [7.684, 8.692, 14.324], [7.093, 7.464, 21.738], [1.841, 0.024, 25.818], [5.286, 9.386, 16.254], [7.095, 4.953, 24.001], [0.098, 7.675, 23.8], [5.342, 2.467, 25.768], [8.843, 3.838, 24.298], [5.084, 3.917, 22.084], [3.151, 2.534, 20.346], [8.628, 2.783, 17.653], [9.457, 10.017, 17.25], [-0.249, 6.09, 18.486], [7.578, 6.552, 15.093], [7.69, 1.702, 20.073], [2.111, 4.743, 19.29], [5.709, 1.485, 21.639], [8.705, 9.75, 19.638], [8.733, 8.759, 22.135], [0.608, 0.051, 19.564], [6.082, 0.202, 20.147], [0.544, 4.175, 16.25], [2.701, 8.735, 15.874], [9.328, 8.108, 18.495], [0.138, 9.734, 14.965], [0.497, 1.428, 17.317], [7.653, 8.275, 16.886], [9.384, 6.682, 15.673], [1.142, 10.129, 16.401], [1.556, 1.042, 21.964], [3.094, 8.222, 19.293], [7.478, 10.016, 15.969], [5.834, 6.461, 14.725], [6.884, 3.903, 19.468], [4.048, 8.324, 17.321], [0.085, 9.712, 21.389], [7.223, 5.507, 21.317], [9.467, 4.678, 16.93], [2.586, -0.0, 17.717], [0.68, 8.282, 17.722], [2.802, 2.858, 17.443], [7.265, 1.08, 15.11]]}, "run_times": ["melt and quench of 2 cells with the learned potential PET-MAD, 64 runs (176 atoms): 2,322 to 5,152 s each on 4 vCPUs (AMD EPYC, Intel Xeon).", "r²SCAN relaxation, 127 runs (176 atoms): 468 to 9,899 s each on 16 vCPUs (AMD EPYC, Intel Xeon).", "HSE06 single point, 4 runs (176 atoms): 691 to 1,403 s each on 16 vCPUs (AMD EPYC, Intel Xeon)."]}